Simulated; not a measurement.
{"formula": "Mg3Sb2", "space_group": "Fdd2", "property": "relaxed structure and formation energy", "method": {"name": "r²SCAN+rVV10", "program": "dft"}, "notes": ["A learned potential took the relaxation's first steps, and DFT finished it. No distortion of lower symmetry was looked for, except any that an order of spins or orbitals brings, so the crystal may be unstable against one.", "The values with spin–orbit coupling rest on a further run, with no atom moved. All the others leave it out.", "The hull is built from a list of measured and predicted phases of these elements, in the same method. Most of those were relaxed by a learned potential and then loosely by DFT, which in a few left the potential's cell as it was.", "A label such as Mg1 counts that element's sites, in the structure's order.", "The formation energy is relative to hcp Mg and rhombohedral Sb."], "caution": "Some of these results are doubtful; see the notes after them.", "values": {"formation_energy_eV_per_atom": -0.387, "energy_above_hull_meV_per_atom": 106, "cohesive_energy_eV_per_atom": 2.59, "band_gap_eV": 0.48, "gap_is_direct": false, "least_direct_gap_eV": 0.97, "density_g_per_cm3": 3.68, "volume_Å3_per_atom": 28.55, "magnetic_order": "none", "formation_energy_with_spin_orbit_eV_per_atom": -0.387, "band_gap_with_spin_orbit_eV": 0.41, "least_direct_gap_with_spin_orbit_eV": 0.91, "dimensions_of_bonding": 3, "is_polar": true, "nearest_neighbours_Å": {"Mg–Sb": 2.84}, "neighbours": {"Mg1": "4 Sb (2 at 2.86 and 2 at 3.01 Å) and 2 Mg at 3.57 Å", "Mg2": "4 Sb (1 at 2.84, 2 at 2.85 and 1 at 2.86 Å) and 3 Mg (2 at 3.32 and 1 at 3.57 Å)", "Sb": "6 Mg at 2.84 to 3.01 Å [distorted trigonal prism]"}, "lowest_mixture_of_other_formulas": [{"formula": "Mg5Sb3", "space_group": "Pnma", "share_of_atoms": 0.8, "formation_energy_eV_per_atom": -0.4, "structure_is_by_analogy": true}, {"formula": "MgSb", "space_group": "Pbca", "share_of_atoms": 0.2, "formation_energy_eV_per_atom": -0.366, "structure_is_by_analogy": true}], "energy_above_that_mixture_meV_per_atom": 6}, "measured": ["Measured on Mg3Sb2 (hexagonal, P-3m1): band gap 0.82 eV.", "Measured on Mg3Sb2 (P-3m1): band gap 0.8 eV.", "Measured on Mg3Sb2 (P-3m1): band gap 0.82 eV (0 K).", "Measured on Mg3Sb2 (P-3m1): density 4.088 g/cm³ (298 K).", "Measured on Mg3Sb2 (P-3m1): density 4.09 g/cm³.", "Measured on Mg3Sb2 (P-3m1): formation enthalpy -68 kcal/mol, or -0.59 eV/atom.", "Measured on Mg3Sb2 (trigonal, P-3m1): formation enthalpy -313 kJ/mol, or -0.649 eV/atom (298 K).", "Measured on Mg3Sb2 (hexagonal, P-3m1): formation enthalpy -300 kJ/mol (298 K).", "Measured on Mg3Sb2 (P-3m1): volume 26.18 Å³/atom (diffraction)."], "structure": {"cell": {"a": 14.847, "b": 16.352, "c": 4.704}, "sites": [["Mg", "8a", 0, 0, 0], ["Mg", "16b", 0.0126, 0.1795, 0.4302], ["Sb", "16b", 0.0937, 0.3383, 0.4319]], "relaxed_in": "r²SCAN+rVV10", "before_relaxation": {"source": "a calculated one from the Alexandria database", "space_group": "Fdd2", "cell": {"a": 14.933, "b": 16.604, "c": 4.768}, "sites": [["Mg", "8a", 0, 0, 0], ["Mg", "16b", 0.0117, 0.1804, 0.4288], ["Sb", "16b", 0.0943, 0.3386, 0.4298]]}}, "notes_on_the_results": {"notes": ["With a gap as narrow as this crystal's, r²SCAN+rVV10 can put the wrong valley lowest, as it does in Ge.", "The crystal lies 106 meV per atom above another structure of this formula, one from the Materials Project in space group Ia-3. That structure has a formation energy of −0.492 eV per atom and 29.2 Å³ per atom, and is listed with 40 atoms in its primitive cell. On its own mesh of k-points, that structure's gap is 1.6 eV in r²SCAN+rVV10.", "Another structure of this formula, a measured one (COD 1539534) in space group P-3m1, lies 99 meV per atom below the crystal.", "This formula's usual form at room temperature is the measured one in space group P-3m1, though that isn't the lowest in this calculation.", "No moments survive from a start with parallel spins.", "The band gap is indirect, from Γ to a point near k = (0, 0, 0.55). The least direct gap lies at Γ. Here k is in the reciprocal axes of the conventional cell.", "In r²SCAN+rVV10, a gap as narrow as this crystal's is often half the real one, or less."], "on_the_method": {"known_error": "On compounds with a large volume per atom in our tests, it missed measured formation enthalpies by 0.06 eV per atom and volumes by 1.7% on average. Its competing phases and elements may have used any of our builds. Put on one zero, their energies agreed within 0.13 meV per atom in nine of ten, but about one magnetic run in fifty ended in another state."}}, "run_times": {"relaxation_and_ground_state": ["The learned potential PET-MAD, first guess at the structure, which DFT may not use (10 atoms): 15 s on 4 vCPUs (AMD EPYC).", "r²SCAN+rVV10 single point, 3 runs (10 atoms): from 17 s (48 k-points) to 26 s (160 k-points) on 4 vCPUs (Intel Xeon), summing to 69 s.", "r²SCAN+rVV10 relaxation (10 atoms, 81 k-points, 5 steps): 11 s on 16 vCPUs (Intel Xeon).", "r²SCAN+rVV10 single point with band energies (10 atoms, 81 k-points, bands at 83 k-points): 6 s on 16 vCPUs (AMD EPYC).", "r²SCAN+rVV10 single point with band energies, 2 runs (10 atoms, 81 k-points): 19 s (bands at 33 k-points) and 19 s (bands at 15 k-points) on 4 vCPUs (Intel Xeon).", "r²SCAN+rVV10+SOC single point with band energies (10 atoms, 48 k-points, bands at 12 k-points): 19 s on 16 vCPUs (Intel Xeon).", "Together these used 18 vCPU-minutes."]}}